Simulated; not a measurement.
{"formula": "NaEu(CO3)2", "space_group": "Pmc2_1", "property": "effective masses", "method": {"name": "r²SCAN without spin–orbit coupling or phonons, as the bare bands' conductivity masses, averaged over each edge's carriers at 300 K", "program": "The DFT code and BoltzTraP2 26.3.1"}, "notes": ["A carrier's mass is the harmonic mean over directions.", "The distance to the next band is the least at one k-point, among the states within 0.1 eV of the edge.", "A density-of-states mass is that of one band with both spins which would hold as many carriers.", "Spin–orbit coupling on its heavy atoms can change the masses markedly.", "The moments are held in their order, which a real crystal may have lost at 300 K. Another order, even of nearly the same energy, can halve or double a heavy mass.", "Values are capped at 50 mₑ. A heavier mass is only rough, and the interpolation's noise can make it far too light.", "Coordinates of k are in the reciprocal axes of the conventional cell.", "The remaining notes are on the crystal's structure and ground state.", "r²SCAN puts Eu's filled 4f levels too high, which narrows the gap of a compound of divalent Eu or closes it, and its volume can be 5% too small. It also binds trivalent Eu too weakly, by about 0.6 eV for each Eu atom beyond its usual error, in our test against measurement.", "Beside the open 4f shell of trivalent Ce, Eu or Yb, the gap in r²SCAN usually opens at the 4f levels, and was 4 to 8 times too narrow in our tests on five oxides.", "r²SCAN can choose the wrong magnetic order, or give one to a crystal that really has none."], "caution": "Some of these results are doubtful; see the notes after them.", "structure": {"cell": {"a": 5.11, "b": 6.359, "c": 6.996}, "sites": [["Na", "2a", 0, 0.0288, 0], ["Eu", "2b", 0.5, 0.3643, 0.3057], ["C", "2a", 0, 0.4729, 0.9724], ["C", "2b", 0.5, 0.082, 0.7166], ["O", "2a", 0, 0.3466, 0.3923], ["O", "2b", 0.5, 0.2658, 0.6412], ["O", "4c", 0.2207, 0.3823, 0.0064], ["O", "4c", 0.2876, 0.0164, 0.2531]], "relaxed_in": "r²SCAN", "starting_structure": "a guess, made by putting other elements into another crystal's structure, and relaxing or resizing it with learned potentials"}, "values": {"electron_mass_mₑ": 9.3, "electron_masses_by_direction_mₑ": {"along a": 4.2, "along c": 12, "along b": "over 50"}, "electron_density_of_states_mass_mₑ": 7.4, "effective_density_of_conduction_states_at_300_K_per_cm3": 5.1e+20, "conduction_bottom_at": "zone-boundary point k = (0.5, 0.5, 0)", "distance_to_the_next_conduction_band_of_its_spin_eV": 0.0, "distance_to_the_conduction_bottom_of_the_other_spin_eV": 4.17, "hole_mass_mₑ": 7.2, "hole_masses_by_direction_mₑ": {"along a": 3.5, "along c": 9.8, "along b": 39}, "hole_density_of_states_mass_mₑ": 5.7, "effective_density_of_valence_states_at_300_K_per_cm3": 3.4e+20, "valence_top_at": "near k = (0, 0.22, 0)", "distance_to_the_next_valence_band_of_its_spin_eV": 0.0, "distance_to_the_valence_top_of_the_other_spin_eV": 0.28}, "ground_state": {"method": "r²SCAN", "program": "dft", "energy_above_hull_meV_per_atom": 0, "magnetic_order": "ferromagnetic"}, "notes_on_the_results": {"notes": ["Electrons, whose edge lies at the zone-boundary point k = (0.5, 0.5, 0): 4.25 mₑ along a, 12.4 along c and 170 along b, with a harmonic mean of 9.33. Their density-of-states mass, that of one band with both spins which would hold as many carriers as all their valleys do, is 7.41 mₑ. At the edge's own wavevector, the next band of its spin lies 0.11 eV higher. Among the states within 0.1 eV of the edge, that vertical distance falls to zero. The other spin's edge lies about 4.17 eV higher.", "HSE06 puts the conduction bottom at zone-boundary point k = (0.5, 0, 0), so the electrons' masses may differ from these.", "HSE06 puts the valence top at zone-boundary point k = (0, 0.5, 0), so the holes' masses may differ from these.", "The gap of these bands, 0.26 eV, is well under HSE06's, 2.19, so their edges may be other states than the real ones, or have other shapes.", "The remaining notes are on the crystal's structure and ground state.", "Its Eu has a moment of about 6 μB, which marks it as trivalent, or nearly so. The real trivalent ion has no moment in its ground state, since its orbital moment, which is left out here, cancels its spin. r²SCAN also puts its one empty majority-spin 4f level at or just above the Fermi level, which closes any real gap or makes it far too narrow."], "on_the_method": {"known_error": "We have no test on magnets or on bands as narrow as its electrons' and holes', whose masses depend strongly on the functional, and whose real carriers often hop as small polarons."}}, "run_times": {"this_property": ["r²SCAN single point with band energies, 5 runs (20 atoms, 160 k-points, spin-polarised): from 22 s (bands at 1 k-point) to 96 s (bands at 320 k-points) on 16 vCPUs (Intel Xeon), summing to 5.0 min.", "BoltzTraP2, band interpolation and Boltzmann transport (20 atoms, 10 bands, 299 irreducible k-points): 6 s on 4 vCPUs (AMD EPYC).", "Together these used 80 vCPU-minutes."]}}